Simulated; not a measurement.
{"formula": "AgP3S6", "space_group": "P2/c", "property": "Seebeck coefficient against doping and temperature", "of": {"carriers": "electrons"}, "method": {"name": "Boltzmann equation at a constant relaxation time, on HSE06's bands with spin–orbit coupling, as our own script fitted them to its levels and r²SCAN's", "program": "The DFT code and BoltzTraP2 26.3.1", "known_error": "In our only tests with gaps over 1 eV in r²SCAN, on three oxides and TiCoSb, whose gaps reach 2.2 eV, it fell short of all 14 measured coefficients, typically by a third. Our checks add no k-points between the lines that a note describes, so a value can occasionally be off by several times what they show, above all where many bands cross near an edge, as in a supercell."}, "notes": ["Each mass is that of one parabolic band with as many electrons and the same conductivity or Seebeck coefficient.", "The values without an axis are for grains of all orientations side by side. In so low a symmetry the axes are the conductivity's principal ones, which are found anew at each doping and temperature.", "While one sign of carrier conducts, the coefficient depends on how the relaxation time changes with energy, and not on its length. The second set of values has scattering in proportion to the density of states, which in doped crystals missed measurements by more, nearly always falling short, and sometimes had the wrong sign.", "The highest power factor is sought among the dopings of 10¹⁷ to 10²¹ per cm³ that give the coefficient the carriers' own sign, and leave the Fermi level within 0.5 eV of the gap.", "Doping only moves the Fermi level in the static crystal's bands, which is crude at 10²¹ per cm³. Phonon drag and polarons are left out, and whether the crystal can be so doped or so heated isn't calculated.", "The remaining notes are on the crystal's structure and ground state.", "r²SCAN+rVV10 puts Cu's and Ag's filled d levels too high, so such a compound's gap is typically 0.6 to 1.1 eV too narrow, and can close."], "values": {"net_doping_per_cm3": [1e+18, 1e+19, 1e+20, 1e+21], "seebeck_coefficient_microvolt_per_K": {"300 K": [-599, -402, -210, -63], "600 K": [-690, -492, -296, -124], "900 K": [-741, -543, -346, -160]}, "seebeck_coefficient_with_scattering_by_density_of_states_microvolt_per_K": {"300 K": [-546, -349, -163, -7], "600 K": [-630, -432, -237, -66], "900 K": [-688, -489, -293, -116]}, "seebeck_coefficient_by_axis_microvolt_per_K": {"best conducting": {"300 K": [-586, -388, -197, -67], "600 K": [-696, -498, -302, -120], "900 K": [-739, -540, -343, -151]}, "second": {"300 K": [-614, -416, -223, -58], "600 K": [-683, -485, -290, -131], "900 K": [-748, -550, -354, -177]}, "third": {"300 K": [-599, -402, -212, -61], "600 K": [-689, -490, -295, -118], "900 K": [-734, -536, -338, -145]}}, "conductivity_over_relaxation_time_1e18_per_ohm_m_s": {"300 K": [0.023, 0.23, 2.3, 17], "600 K": [0.019, 0.19, 1.8, 14], "900 K": [0.015, 0.15, 1.4, 12]}, "conductivity_over_relaxation_time_by_axis_1e18_per_ohm_m_s": {"best conducting": {"300 K": [0.029, 0.29, 2.8, 24], "600 K": [0.024, 0.24, 2.3, 20], "900 K": [0.019, 0.19, 1.9, 16]}, "second": {"300 K": [0.027, 0.27, 2.8, 18], "600 K": [0.021, 0.21, 2.1, 16], "900 K": [0.017, 0.17, 1.7, 14]}, "third": {"300 K": [0.013, 0.13, 1.3, 9.7], "600 K": [0.011, 0.11, 1.0, 8.2], "900 K": [0.0083, 0.082, 0.81, 6.7]}}, "fermi_level_above_the_conduction_band_bottom_eV": {"300 K": [-0.12, -0.05, 0.01, 0.13], "600 K": [-0.29, -0.17, -0.05, 0.11], "900 K": [-0.5, -0.32, -0.14, 0.07]}, "conductivity_mass_in_electron_masses": {"300 K": [1.2, 1.2, 1.2, 1.6], "600 K": [1.5, 1.5, 1.6, 1.9], "900 K": [1.9, 1.9, 1.9, 2.3]}, "seebeck_mass_in_electron_masses": {"300 K": [2.3, 2.3, 2.3, 2.1], "600 K": [2.3, 2.3, 2.3, 2.4], "900 K": [2.3, 2.3, 2.3, 2.2]}, "highest_power_factor_over_relaxation_time_1e10_W_per_m_K2_s": {"300 K": 11, "600 K": 24, "900 K": 32}, "doping_at_that_power_factor_per_cm3": {"300 K": 2e+20, "600 K": 6e+20, "900 K": 8e+20}, "seebeck_coefficient_at_that_power_factor_microvolt_per_K": {"300 K": -155, "600 K": -161, "900 K": -174}, "gap_of_these_bands_eV": 2.52}, "structure": {"cell": {"a": 6.692, "b": 11.42, "c": 5.857, "beta": 104.94}, "sites": [["Ag", "2e", 0, 0.0472, 0.25], ["P", "2e", 0, 0.3805, 0.25], ["P", "4g", 0.1715, 0.2434, 0.7979], ["S", "4g", 0.2248, 0.2543, 0.4593], ["S", "4g", 0.2437, 0.3915, -0.0103], ["S", "4g", 0.2934, 0.0968, 0.9528]], "relaxed_in": "r²SCAN+rVV10", "starting_structure": "a calculated one from the Open Quantum Materials Database"}, "ground_state": {"method": "r²SCAN+rVV10", "program": "dft", "energy_above_hull_meV_per_atom": 44, "magnetic_order": "none"}, "notes_on_the_results": {"notes": ["The bands are r²SCAN's, corrected by a fit to HSE06's own levels at 49 k-points. Near the edges the fit misses a point that is left out of it by about 9 meV, on average.", "The bands have a gap of 2.52 eV.", "Within 0.3 eV of their bottom, the conduction bands have minima at a point near k = (0.08, 0, −0.24) (2 valleys) and at a point near k = (0.1, 0.5, −0.12) (2 valleys, 0.18 eV higher). Here k is in the reciprocal axes of the conventional cell. Valleys with a barrier of under 15 meV between them count as one. Where two bands cross, the interpolation can make the crossing look like a valley.", "The sums count the calculated bands' states within 1.2 eV of the band edges, with BoltzTraP2's limit on the Fermi function's argument (fd._FD_XMAX) set to 60. For the second set, our script finds the mean squared velocity at each energy in bins of 0.005 meV, on up to eight randomly shifted k-meshes.", "BoltzTraP2 interpolated the bands from 1,143 k-points that symmetry leaves distinct, and misses further points near the edges by about 2 meV. The crystal's lattice planes lie up to 11.4 Å apart, so each k-point near a band edge was put on a line of 16 across the zone, at right angles to those planes. As a check, the sums were repeated with lines of half as many, and with a Fourier series that is smoother from one line to the next, each time with other random shifts. That changes the given tables of Seebeck coefficients and conductivities by 1% or less, with a coefficient's size taken as at least 86 μV/K and at most 500."]}, "run_times": {"this_property": ["r²SCAN single point (20 atoms, 24 k-points): 11 s on 4 vCPUs (AMD EPYC).", "r²SCAN single point (20 atoms, 100 k-points): 11 s on 16 vCPUs (AMD EPYC).", "r²SCAN single point with band energies, 4 runs (20 atoms, 24 k-points): from 8 s (bands at 44 k-points) to 14 s (bands at 82 k-points) on 16 vCPUs (AMD EPYC), summing to 41 s.", "r²SCAN+SOC single point with band energies, 7 runs (20 atoms, 24 k-points): from 19 s (bands at 20 k-points) to 96 s (bands at 89 k-points) on 16 vCPUs, summing to 5.8 min.", "Gaussian-process model of a hybrid's correction to the bands, 4 runs: 2 to 3 s each on 4 vCPUs (AMD EPYC), summing to 10 s.", "HSE06+SOC single point with band energies, 4 runs (20 atoms, 12 k-points, light settings): from 63 s (bands at 9 k-points) to 3.6 min (bands at 12 k-points) on 32 vCPUs, summing to 9.7 min.", "r²SCAN+SOC single point with band energies, 9 runs (20 atoms, 24 k-points): from 72 s to 5.3 min (both of those: bands at 97 k-points) on 16 vCPUs (Intel Xeon), summing to 23 min.", "BoltzTraP2, band interpolation and Boltzmann transport, 3 runs (20 atoms, 14 bands): from 15 s (619 irreducible k-points) to 20 s (1,143 irreducible k-points) on 4 vCPUs (AMD EPYC), summing to 54 s.", "BoltzTraP2, band interpolation and search for valleys (20 atoms, 14 bands, 279 irreducible k-points): 3 s on 4 vCPUs (AMD EPYC).", "Together these used 13 vCPU-hours."]}}